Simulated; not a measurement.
{"formula": "BeSe", "space_group": "F-43m", "property": "a calculation that gave no result", "of": {"calculation": "a search for hops corrected by DFT", "settings": {"ion": "Se", "by": "interstitial", "charge": 0, "directions": 1}}, "method": {"name": "a search for hops corrected by DFT, for the crystal as relaxed in r²SCAN", "program": "UPET 0.3.1, and the DFT code"}, "notes": ["The remaining notes are on the crystal's structure and ground state.", "The gap in r²SCAN is typically 20 to 30% too narrow, by our tests."], "structure": {"cell": {"a": 5.162}, "sites": [["Be", "4a", 0, 0, 0], ["Se", "4c", 0.25, 0.25, 0.25]], "relaxed_in": "r²SCAN", "starting_structure": "a calculated one from the Materials Project"}, "ground_state": {"method": "r²SCAN", "program": "dft", "energy_above_hull_meV_per_atom": 0, "magnetic_order": "none"}, "notes_on_the_results": {"notes": ["No barrier is given for interstitial Se in a neutral cell, since DFT didn't settle the saddle in 10 steps from the learned potential's structure. The search ran in the learned potential PET-MAD, in a supercell of 54 atoms that repeats every 11.0 Å, with the crystal's lattice held. The supercell is neutral, but its interstitial may pass charge to the crystal's bands, and a real one may be charged. As the potential relaxes it in this supercell, without DFT, the interstitial can rest in several forms. Form A is a pair of Se atoms 2.29 Å apart that share one Se site. Form B, which is 0.11 eV higher, is at (0.00, 0.00, 0.27), with 1 Be at 2.00 Å and 2 Se at 2.41 to 2.48 Å. In r²SCAN, form A is the lowest, and form B is 0.04 eV higher. Energies are counted from the interstitial's lowest form, and the potential's values, in the same supercell, are in brackets. Those, and the lengths of the hops, come from structures that the potential relaxed and DFT didn't. The interstitial's hop calculated in r²SCAN is one from form A to form B, of 1.18 Å, with its saddle at 0.78 eV (0.16). DFT's steps broke off before they had settled the saddle at 0.78 eV, so that energy is only the last step's, and is no result. The potential's own energies, on structures that it relaxed and DFT didn't, give 0.16 eV in this supercell. Taken as they stand, DFT's give a path along ⟨110⟩ at 0.78 eV. That figure comes from a run that broke down, so it is no result. For such a defect a potential can be much farther from DFT than for a simple ion in a salt. In the supercell the potential has 0.16 eV for the saddle that limits its own easiest path, and on the same structures, with no atom moved, a second potential, PET-OMat, has 0.08 eV."]}, "run_times": {"this_calculation": ["The learned potential PET-MAD, relaxations and nudged elastic bands for an interstitial's hops (55 atoms, at least 4 paths, minima and saddles relaxed again with 325 atoms): 3.8 min on 16 vCPUs (AMD EPYC).", "The learned potential PET-MAD, finite-difference Hessian to precondition DFT's steps, 3 runs (55 atoms): 31 to 33 s each on 4 vCPUs (Intel Xeon), summing to 95 s.", "r²SCAN single point, 15 runs (55 atoms, 1 k-point, spin-polarised): 17 to 20 s each on 4 vCPUs (AMD EPYC), summing to 4.5 min.", "Together these used 85 vCPU-minutes."]}}